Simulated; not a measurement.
{"formula": "FeP", "space_group": "Pnma", "property": "altermagnetism and spin splitting", "method": {"name": "r²SCAN", "program": "dft", "known_error": "Its classing of a given order agreed with a second analysis for all 137 antiferromagnets in our tests, so it is as sure as the calculated order and structure."}, "notes": ["The remaining notes are on the crystal's structure and ground state.", "r²SCAN can give a metal moments that are too large, or that the real one lacks, and can choose the wrong order."], "values": {"is_altermagnet": false, "largest_spin_moment_within_a_sphere_μB": 1.17, "best_other_order_less_best_altermagnet_meV_per_magnetic_atom": -38}, "measured": ["Measured: ordered moment 0.46 μB (MnP-type orthorhombic, helimagnetic, for Fe, neutron diffraction).", "Measured: ordered moment 0.46 μB (for Fe, 4.2 K, Fe I site).", "Measured: ordered moment 0.37 μB (for Fe, 4.2 K, Fe II site)."], "structure": {"cell": {"a": 5.164, "b": 3.058, "c": 5.743}, "sites": [["Fe", "4c", 0.0002, 0.25, 0.2022], ["P", "4c", 0.1924, 0.25, 0.5682]], "relaxed_in": "r²SCAN", "starting_structure": "a calculated one from the Materials Project"}, "ground_state": {"method": "r²SCAN", "program": "dft", "energy_above_hull_meV_per_atom": 0, "magnetic_order": "antiferromagnetic"}, "notes_on_the_results": {"notes": ["In the calculated order, spins are opposed in all of the Fe–Fe pairs at 2.64 Å and in all at 2.78 Å. The real crystal's pattern can be another.", "It isn't an altermagnet, since an inversion takes one spin's atoms to the other's, which makes the two spins' bands the same at every k-point. Of the orders that were searched, the best altermagnet lies 38 meV per Fe higher. That compares the best order of each sort on the structure and k-points of the search's rougher runs, and so leaves out what each gains by relaxing."]}}